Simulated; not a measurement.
{"formula": "Sr12Au5In", "space_group": "Immm", "property": "Mössbauer parameters", "of": {"nucleus": "197Au"}, "method": {"name": "r²SCAN", "program": "dft", "known_error": "Those of linear gold(I) were 11 to 38% too small, and those of square-planar gold(III) up to 1.9 mm/s off, most of all where the measured one is near zero."}, "notes": ["Spin–orbit coupling is left out, which can move the gradients at and beside Au and In. In our tests it moved some heavy elements' by next to nothing, and Bi's in Bi₂Se₃ by over half.", "Where the asymmetry is near 1, the signs and Vzz's axis say little.", "The line was fitted to shifts from −1.47 to +2.45 mm/s, so one outside that range may be further off."], "values": {"sites": {"Au1": {"isomer_shift_mm_per_s": null, "quadrupole_splitting_mm_per_s": 0.56, "Vzz_1e21_V_per_m2": 4.83, "asymmetry": 0.76, "Vzz_axis": "along b (towards a neighbouring Au)"}, "Au2": {"isomer_shift_mm_per_s": null, "quadrupole_splitting_mm_per_s": -0.51, "Vzz_1e21_V_per_m2": -4.71, "asymmetry": 0.29, "Vzz_axis": "along a"}, "Au3": {"isomer_shift_mm_per_s": null, "quadrupole_splitting_mm_per_s": -0.91, "Vzz_1e21_V_per_m2": -7.6, "asymmetry": 0.89, "Vzz_axis": "along b"}}}, "structure": {"cell": {"a": 10.264, "b": 10.958, "c": 11.671}, "sites": [["Sr", "8l", 0, 0.1848, 0.2388], ["Sr", "8m", 0.3114, 0, 0.3392], ["Sr", "8n", 0.2815, 0.1743, 0], ["Au", "2a", 0, 0, 0], ["Au", "4g", 0, 0.3286, 0], ["Au", "4j", 0.5, 0, 0.1268], ["In", "2c", 0.5, 0.5, 0]], "relaxed_in": "r²SCAN", "starting_structure": "a calculated one from the Alexandria database"}, "ground_state": {"method": "r²SCAN", "program": "dft", "energy_above_hull_meV_per_atom": 45, "magnetic_order": "none"}, "notes_on_the_results": {"notes": ["The parameters are for atoms at rest. Velocities are for the γ ray of 77.3 keV. The splitting has the sign of eQVzz, for the ground level's tabulated quadrupole moment Q of +547 mb (Stone, IAEA, INDC(NDS)-0833, 2021). A site's number counts its element's sites in the structure's order.", "At Au1 the isomer shift comes out as +5.82 mm/s.", "At Au2 the isomer shift comes out as +7.36 mm/s.", "At Au3 the isomer shift comes out as +6.83 mm/s.", "By Löwdin's projections in the DFT code, Au1's d orbitals hold 9.73 electrons, and dxy + dx²−y² − (dxz + dyz)/2 − dz² is −0.02, with z along the axis of Vzz; Au2's d orbitals hold 9.69 electrons, and dxy + dx²−y² − (dxz + dyz)/2 − dz² is +0.01, with z along the axis of Vzz; Au3's d orbitals hold 9.70 electrons, and dxy + dx²−y² − (dxz + dyz)/2 − dz² is −0.01, with z along the axis of Vzz. These counts move charge from anions to cations, so they compare only between sites with like neighbours, and to about 0.03 electron. A positive imbalance makes Vzz more positive, but uneven p orbitals, which aren't counted, often outweigh it.", "The isomer shift is against a source in Pt, from the density at the nucleus by a straight line that is fitted to the measured shifts of 12 sites. It misses those by nearly a fifth of their range, so the shift isn't given as a value."]}, "run_times": {"this_property": ["r²SCAN single point with electric field gradients (18 atoms, 288 k-points): 7.8 min on 4 vCPUs (Intel Xeon).", "r²SCAN single point with electric field gradients on a coarser k-mesh as a check (18 atoms, 144 k-points): 60 s on 4 vCPUs (Intel Xeon).", "r²SCAN single point (18 atoms, 144 k-points): 14 s on 16 vCPUs (AMD EPYC).", "Together these used 39 vCPU-minutes."]}}